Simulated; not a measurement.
{"step": "Mo(cyclo[CCHCHCHCH])* → Mo* + cyclo[CCHCHCHCH]*", "face": "Mo₃Si(110)", "about": "Part of a network of reactions for the thermal atomic layer deposition of Mo3Si on itself. The slab was cut from the crystal at rev-vdW-DF2's lattice (a = 4.891 Å), and is 6.7 Å thick, with its lowest 44% of atoms held and Si outermost. In rev-vdW-DF2 it had the lowest surface energy of 15 endings of 5 low-index faces that aren't polar, each in its smallest cell, at chemical potentials midway between those of the film's equilibria with its two neighbouring solids. In rev-vdW-DF2's tests of this slab with Cl, CO and an adatom, a finer k-mesh than the energies' moved an energy of adsorption by up to 0.008 eV (0.5%), a wider cell (where the site was the same) by 0.005 eV (0.3%), and more held layers by 0.05 eV (3.1%), where the percentages are of those energies' mean size.", "method": "Plane-wave PAW DFT in our DFT code. rev-vdW-DF2 made the structures and vibrations, from starts that learned potentials proposed, and r²SCAN+rVV10, optB88-vdW and RPBE are single points on those structures. optB88-vdW is close kin to rev-vdW-DF2, so their agreement shows little, and RPBE has no dispersion, so it binds large fragments too weakly. A star marks what is adsorbed. Each fragment is alone in its cell on a clean face, where a film that grows is crowded and rough. Energies are electronic, with no zero-point energy unless they say so. The slab is Mo48Si24, with its lowest 32 atoms held, in a cell of 1.35 nm² by 25 Å, with a dipole correction. Its k-mesh is 2×2 shifted for structures and 3×3 shifted for energies, which are extrapolated from a Gaussian smearing of 0.2 eV. Each energy had a search for lower electronic states. rev-vdW-DF2's also tested for a magnet, and the other methods have spin only where it found one. Wavenumbers are with the slab held still, so by the reduced mass the stretch of a bond to one of its atoms is too low, by up to about half where that atom is much the lighter. Reactants and products are each at their lowest found, and apart, from runs that aren't among those timed here. Atoms count as bonded within 1.22 times the sum of their covalent radii plus 0.1 Å, and hollows of different stacking aren't told apart.", "search": "The learned potential PET-MAD began 32 scans, and refined the lowest, which it also tried at 24 other places. Another learned potential climbed from 32 copies of the lowest tops. DFT tried 2 of the lowest paths, and a lower one may exist. Moves between sites and conformers are taken to be faster than the step. One calculator jumped between all these structures, which is the likely cause of any warning on its trajectory's energy.", "known_errors": ["Against 15 barriers of small molecules on Ru, Rh, Ir and NiAl, derived from measurements (three are those of functionals that match molecular beams, one of them RPBE), the mean absolute error was 0.41 eV (46% of the mean size) in rev-vdW-DF2, 0.50 (55%) in r²SCAN+rVV10, 0.35 (39%) in optB88-vdW and 0.16 (18%) in RPBE. On average rev-vdW-DF2 put the 7 from the gas 0.56 eV (77%) too low, the 5 splittings on the surface 0.29 eV (31%) too low and the 3 recombinations 0.28 eV (22%) too high. In rev-vdW-DF2, 29 differences between them of over 0.2 eV (0.87 on average) were 58% off, and 86% had the right sign. So rev-vdW-DF2 missed our pass mark (0.2 eV and 25%, with differences under 50% off and 85% right in sign). RPBE met it. Trends between faces are barely tested. No measured case had a halogen, a precursor or a large ligand, or was on Mo or a silicide.", "In all 26 whole reactions that were checked against tabulated enthalpies (of metal halides, carbonyls and RuO₄), all four methods put the way from the gaseous precursor to the film too far uphill, by a mean 1.6 to 1.9 eV a molecule (47% to 57% of the mean size). Their spread doesn't show this error, and how it's shared among the steps is unknown.", "A random 162 steps were searched again on PET-MAD alone, about three times as hard and from another seed. In rev-vdW-DF2 its top was over 0.1 eV lower (about 14% of a typical barrier) in 24, and that much higher in 11. Only 10 of the lower ones were converged saddles that lead to the products, and those were at most 0.5 eV lower.", "As a test of the program alone, VASP made r²SCAN+rVV10 single points on the same structures for 1099 steps of smaller fragments without spin. Its barriers differed from our DFT code's by a mean 0.004 eV (0.6% of their mean size), and by at most 0.03."], "outcome": "The top is a saddle that was converged on DFT's forces, with a negative curvature along its mode. DFT relaxations from its two sides gave the structures before and after it. Those could stop at 0.05 eV/Å, so either may be a shelf and no true minimum.", "top_above_the_reactants_eV": {"rev-vdW-DF2": 2.49, "r²SCAN+rVV10": 2.69, "optB88-vdW": 2.39, "RPBE": 2.42, "range": "0.30 eV, 12% of their mean size (0.30 eV without RPBE)"}, "reaction_energy_eV": {"rev-vdW-DF2": 1.59, "r²SCAN+rVV10": 1.78, "optB88-vdW": 1.55, "RPBE": 1.67, "range": "0.23 eV, 14% of their mean size (0.23 eV without RPBE)", "signs": "agree"}, "rates": {"about": "By transition-state theory, at kT/h over the highest in free energy of the top and the two sides, with no tunnelling, diffusion or count of equivalent paths. Where two fragments meet, a constant is per site, and is to be multiplied by both coverages. The adsorbate's atoms vibrate harmonically on a rigid slab, with imaginary modes and those under 50 cm⁻¹ raised to that, which understates the entropy of what is loosely bound.", "°C": [200, 300, 400], "forward": {"rev-vdW-DF2_zero_point_change_to_the_top_eV": -0.07, "rev-vdW-DF2_prefactor_over_the_top_at_300_°C_per_s": "3.9e+13", "log10_rate_constant_per_s": {"rev-vdW-DF2": [-12.3, -7.7, -4.5], "r²SCAN+rVV10": [-14.4, -9.4, -6.0], "optB88-vdW": [-11.2, -6.8, -3.7], "RPBE": [-11.5, -7.1, -3.9], "range": [3.2, 2.6, 2.3], "range_without_RPBE": [3.2, 2.6, 2.3]}}, "backward": {"rev-vdW-DF2_zero_point_change_to_the_top_eV": -0.01, "rev-vdW-DF2_prefactor_over_the_top_at_300_°C_per_s": "1.2e+13", "log10_rate_constant_per_s": {"rev-vdW-DF2": [3.6, 5.3, 6.4], "r²SCAN+rVV10": [3.5, 5.2, 6.4], "optB88-vdW": [4.2, 5.8, 6.9], "RPBE": [5.2, 6.6, 7.6], "range": [1.7, 1.4, 1.2], "range_without_RPBE": [0.7, 0.6, 0.5]}}}, "in_rev-vdW-DF2": {"apart": {"Mo(cyclo[CCHCHCHCH])*": "Mo to 3 Mo and 3 Si; C to 1 Si", "Mo*": "Mo to 3 Mo and 3 Si", "cyclo[CCHCHCHCH]*": "C to 1 Mo and 1 Si; C to 1 Mo (×2)"}, "along_the_path": {"before": {"eV_against_the_top_on_the_structures_mesh": -0.25, "parting_Mo1–C2_Å": 2.23, "bonded": "Mo to 3 Mo and 3 Si; C to 1 Si"}, "top": {"eV_against_the_top_on_the_structures_mesh": 0.0, "parting_Mo1–C2_Å": 2.82, "bonded": "Mo to 3 Mo and 3 Si; C to 1 Si; C to 1 Mo"}, "after": {"eV_against_the_top_on_the_structures_mesh": -0.94, "parting_Mo1–C2_Å": 4.0, "bonded": "Mo to 3 Mo and 3 Si; C to 1 Mo and 1 Si; C to 1 Mo (×2)"}}, "at_the_top": {"bonds_to_the_slab_Å": {"Mo1–Mo(s)": [2.3, 2.83, 2.89], "Mo1–Si(s)": [2.64, 2.65, 2.72], "C2–Si(s)": [1.87], "C3–Mo(s)": [2.5]}, "own_bonds_Å": {"C2–C3": 1.48, "C3–C5": 1.43, "C5–C7": 1.4, "C2–C9": 1.43, "C7–C9": 1.41}, "bader_charge_e": -0.77, "bader_charges_e": {"Mo1": 0.26, "C2": -0.83, "C3": -0.21, "C5": -0.05, "C7": -0.04, "C9": -0.06}, "work_function_eV": {"clean": 4.7, "with_it": 4.39}, "d_band_centre_of_the_bonded_atoms_when_clean_eV": -0.34, "largest_move_of_a_slab_atom_Å": 0.2, "wavenumbers_cm-1": "123i 71 84 109 129 148 196 207 336 570 596 651 747 813 830 839 895 981 1024 1058 1103 1149 1249 1303 1395 1428 3068 3094 3108 3125", "structure_Å": "Mo1 0.00 0.00 0.86; C2 -2.66 0.20 1.76; C3 -3.29 -1.13 1.91; H4 -2.69 -2.04 1.94; C5 -4.40 -0.96 2.79; H6 -5.03 -1.77 3.17; C7 -4.51 0.39 3.15; H8 -5.29 0.83 3.78; C9 -3.47 1.10 2.52; H10 -3.33 2.19 2.55; Mo(s) -0.45 1.37 -1.57; Mo(s) 1.58 -0.08 -1.56; Mo(s) -0.90 -1.44 -0.68; Si(s) 1.52 2.02 0.10; Si(s) -2.40 0.70 -0.02; Si(s) 1.49 -2.16 0.14; Mo(s) -4.01 -1.65 -0.42"}}, "run_times": ["a search for a fragment's poses with the learned potential PET-MAD (82 atoms): 866 s on 16 vCPUs (Intel Xeon).", "a search for a step's saddles with the learned potential PET-MAD (82 atoms): 1,576 s on 16 vCPUs (AMD EPYC).", "rev-vdW-DF2 search for a saddle and its ends in our DFT code, with the learned potential PET-MAD choosing the steps (82 atoms): 1,168 s on 16 vCPUs (Intel Xeon).", "rev-vdW-DF2 relaxation of a slab in our DFT code (72 atoms): 31 s on 16 vCPUs (AMD EPYC).", "rev-vdW-DF2 single point on a slab in our DFT code, with a search for lower electronic states, 3 runs (72 to 82 atoms): 15 to 410 s each on 16 vCPUs (AMD EPYC, Intel Xeon).", "r²SCAN+rVV10 single point on a slab in our DFT code, with a search for lower electronic states, 2 runs (72 to 82 atoms): 108 to 140 s each on 16 vCPUs (AMD EPYC).", "optB88-vdW single point on a slab in our DFT code, with a search for lower electronic states, 2 runs (72 to 82 atoms): 43 to 45 s each on 16 vCPUs (AMD EPYC).", "RPBE single point on a slab in our DFT code, with a search for lower electronic states, 2 runs (72 to 82 atoms): 35 to 66 s each on 16 vCPUs (AMD EPYC).", "searches for saddles and their ends with a learned potential, and not DFT (82 atoms): 37 s on one shared H100.", "rev-vdW-DF2 force constants of an adsorbate by finite differences in our DFT code, 2 runs (82 atoms): 394 to 1,359 s each on 16 vCPUs (AMD EPYC, Intel Xeon)."]}